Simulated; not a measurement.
{"formula": "Bi2MgS4", "space_group": "C2/m", "property": "point defect", "of": {"defect": "S vacancy", "site": ["S", "4i", 0.1659, 0, 0.6766]}, "method": {"name": "r²SCAN supercell at one k-point, searched from several starting structures in PBEsol, corrected for its size, and set against HSE06's band edges", "program": "VASP 6.6.1, with our DFT code for the band edges and the permittivity, and pydefect 0.10.1 for the correction", "known_error": "Seven anion vacancies' levels were 0.6 eV from measured ones on average; formation energies were 0.5 eV off for Schottky and Frenkel pairs, nearly all in halides, and a like calculation of neutral oxygen vacancies was 0.8 eV off."}, "notes": ["The remaining notes are on the crystal's structure and ground state.", "Without spin–orbit coupling, the gap in r²SCAN of a compound of Pb, Bi or Po can be far wider than the real one, as it is in PbTe and Bi₂Te₃.", "With spin–orbit coupling a gap in r²SCAN is usually too narrow, so it needn't be nearer the real one than the gap without."], "caution": "Some of these results are doubtful; see the notes after them.", "structure": {"cell": {"a": 12.774, "b": 3.919, "c": 15.033, "beta": 114.83}, "sites": [["Bi", "4i", 0.222, 0, 0.37], ["Bi", "4i", 0.3532, 0, 0.1367], ["Mg", "2a", 0, 0, 0], ["Mg", "2c", 0, 0, 0.5], ["S", "4i", 0.0099, 0, 0.1717], ["S", "4i", 0.1659, 0, 0.6766], ["S", "4i", 0.3441, 0, 0.9605], ["S", "4i", 0.3936, 0, 0.5476]], "relaxed_in": "r²SCAN", "starting_structure": "a calculated one from the Open Quantum Materials Database"}, "values": {"host_band_gap_eV": 2.33, "stable_charges": [2, 0], "further_charges_may_be_stable": true, "transition_levels": [{"charges": "+2/0", "above_valence_band_eV": 1.31, "below_conduction_band_eV": 1.02}], "formation_energy_with_fermi_level_at_valence_band_top_eV": {"+2": -1.21, "+1": 0.24, "0": 1.41}, "formation_energy_with_fermi_level_in_mid_gap_eV": 1.12, "growth_for_these_energies": {"favours_the_defect": "most", "chemical_potentials_from_elements_at_0_K_eV": {"S": -0.72}, "in_equilibrium_with": ["elemental Bi", "solid MgS from the Materials Project"]}, "opposite_growth": {"chemical_potentials_from_elements_at_0_K_eV": {"S": 0.0}, "in_equilibrium_with": ["elemental S"], "adds_to_formation_energy_eV": 0.73}, "capture_of_a_carrier": {"charge_before": 0, "captures": "hole", "zero_phonon_line_eV": 1.17, "relaxation_energy_eV": 0.48, "mean_phonon_energy_meV": 18, "huang_rhys_factor": 26.9, "classical_barrier_to_nonradiative_capture_eV": 0.25, "emission_peak_if_radiative_eV": 0.69, "emission_width_at_300_K_eV": 0.38}}, "ground_state": {"method": "r²SCAN", "program": "our DFT code", "energy_above_hull_meV_per_atom": 0, "magnetic_order": "none"}, "notes_on_the_results": {"notes": ["Charges from +2 to −4 were calculated, in a supercell of 70 atoms whose images lie 11.7 Å apart. There, at one mean-value k-point, away from Γ, VASP relaxed 24 defect structures with PBEsol, and then, with r²SCAN, the best at each charge that the defect held. A relaxation stops, often at its first step in the second functional, once it is predicted to gain under 4 meV more in the first or 8 meV in the second, and that gain is counted. One that runs out of steps may have up to 50 meV left. The size correction (after Kumagai and Oba) uses a static permittivity taken as 22 to 59 by axis. In our DFT code's perturbation theory with r²SCAN a polar vibration is too near zero in frequency to fix the permittivity, and that vibration is taken as real and very soft. Of three sites it is on the one that is lowest at a charge of +2, by 0.26 and 0.35 eV in PBEsol. Its other charges were started only there, and on another site its levels may differ. Of the four sites that S has, only three were calculated.", "Aligned by the mean electrostatic potential, HSE06's valence-band top lies 0.29 eV below r²SCAN's, and its conduction-band bottom 0.06 eV above r²SCAN's, whose gap is 1.98 eV with the supercell's settings. These values leave out spin–orbit coupling, which narrows the ground state's gap by 0.53 eV. Unless it is said below, a deep level stays put while those edges move, so its depth changes by that edge's shift.", "The level (+2/0) takes more than one electron at once (negative U), and there the charge +1 lies 0.14 eV higher.", "At a charge of +2, its nearest Mg (at first 2.61 Å away) moves about 0.4 Å outwards, and its 2 nearest Bi (at first 2.69 Å away) move about 0.2 Å outwards. At a charge of 0, its nearest Mg (at first 2.61 Å away) moves about 0.35 Å outwards, and its 2 nearest Bi (at first 2.69 Å away) move about 0.25 Å inwards. At a charge of −4, one Bi atom nearby moves 2.7 Å, into the empty site, and then has 3 Bi at 2.93 to 3.22 Å and 1 Mg at 2.98 Å.", "At a charge of −2 it or the atoms near it can rearrange, but the best such structure that was found misses being stable by 0.10 eV where it comes nearest: one Bi atom nearby moves 1.1 Å towards the site, and then has 3 S at 2.74 to 3.10 Å and 2 Bi at 3.17 to 3.30 Å.", "At a charge of 0 the defect can capture a hole from the valence-band top, which frees 1.17 eV. The atoms then move, by 5.4 amu^½ Å in mass-weighted distance, and give 0.48 eV to phonons, so the emission peaks at 0.69 eV. Of that relaxation, 0.13 eV is the correction for the cell's size, mostly for the ions' polarisation beyond it. The motion and its forces are only those within the cell. By the forces that set off that motion, the phonons' mean energy is 18 meV, and so the Huang–Rhys factor is 27. That makes the band 0.22 eV wide at half its height in the cold, and 0.38 eV at 300 K. The two states' parabolas cross 0.25 eV up, which is the classical barrier to capture without light. Any error in HSE06's gap passes into these energies. This capture is at the level (+1/0), 1.17 eV above the valence-band top and 1.16 eV below the conduction-band bottom. That isn't among the levels above, since the state at a charge of +1 misses being stable by 0.14 eV where it comes nearest. In that state, with one unpaired electron and 58% of the atoms' spin on two Bi, its nearest Mg (at first 2.61 Å away) moves about 0.35 Å outwards, and its 2 nearest Bi (at first 2.69 Å away) move about 0.05 Å inwards. Stiff modes rule the phonons' mean energy, so the Huang–Rhys factor is a lower bound. In our tests in GaN, this method's emission peaks were 0.15 to 0.9 eV too low.", "At a charge of −4 the defect has more electrons than its kind usually holds. The extra electrons may be trapped on the host's atoms beside it, and no run shows whether they would be lower if trapped far away.", "A charge more negative than −2 would be unusual for this defect, and isn't counted. Whether a charge more negative than 0 is stable isn't known, since that turns on an energy that this method can't give.", "These numbers aren't settled, and are only for information. With the Fermi level at the valence-band top, the formation energy came out at 3.51 eV at a charge of −1, 5.16 eV at −2, 7.05 eV at −3 and 8.69 eV at −4. Counted from the valence-band top, the runs put the level (0/−4) at 1.82 eV.", "With the Fermi level less than 0.60 eV above the valence-band top its energy is below zero, so it would form until it had pushed the Fermi level back.", "At a charge of −4 it has in effect become Bi on S's site beside a vacancy of Bi. No barrier to that change was calculated, so a plain vacancy may persist, with other levels. Only the nearest neighbours are listed, so longer bonds may be left out."]}, "run_times": {"this_property": ["Our DFT code, r²SCAN single point (14 atoms, 36 k-points): 9 s on 4 vCPUs (AMD EPYC).", "Our DFT code, r²SCAN single point (14 atoms, 144 k-points): 7 s on 16 vCPUs (AMD EPYC).", "Our DFT code, HSE06 single point with band energies (14 atoms, 36 k-points, bands at 6 k-points): 2.5 min on 16 vCPUs (AMD EPYC).", "Our DFT code, r²SCAN single point with band energies (14 atoms, 64 k-points, bands at 4 k-points): 16 s on 4 vCPUs (AMD EPYC).", "Our DFT code, r²SCAN DFPT Γ-point phonons, permittivity and Born charges with their ground state (14 atoms, 54 k-points, further k-points of its own for the field's response): 65 s on 16 vCPUs (AMD EPYC).", "Our DFT code, r²SCAN DFPT Γ-point phonons with their ground state (14 atoms, 225 k-points): 88 s on 16 vCPUs (AMD EPYC).", "pydefect, finite-size charge corrections, 28 runs: 2 to 3 s each on 4 vCPUs, summing to 66 s.", "Its runs, timed or not, include those on the perfect crystal, and any on an element, but not those behind its hull of competing phases."]}}